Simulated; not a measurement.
{"series": "Core levels after adsorption of substituted benzenes on bare Cu(111)", "what_changes": "the substituent", "about": "These values are gathered from the members' own records, and the series may have further members that aren't given here. A pair of members is compared in the methods that have both. The methods disagree on it if two put it in opposite orders, each by more than any stated margin, and it's otherwise too close to tell if one is within that margin. Signs are counted likewise. A percentage is null where the mean size is within the margin. Agreement between methods doesn't show that they're right.", "quantities": [{"quantity": "C 1s binding energy from the Fermi level, in eV", "methods_and_checks": ["Plane-wave PAW DFT in VASP 6.6.1, as the difference of total energies with and without a core hole, corrected on a surface for the hole's periodic images. Each functional takes the same structure, which r²SCAN+rVV10 in our DFT code relaxed, mostly from a learned potential's proposal. Each element's binding energies are tied to one measured line, so the functionals' agreement on their size shows little, and it's their changes between members that test them. The runs have a frozen core, and on our test molecules r²SCAN's 2p shifts of Al, Si, P and S were on average 6 to 7% larger than all-electron PySCF's, by up to 0.6 eV, and some metals' were off by as large a share or more. A small shift whose initial- and final-state parts nearly cancel can be off by a larger one. A member with unlike atoms of an element gives the sort that its note names. Unless the quantity names an element, that atom can be of another element from one member to the next, as the one that binds comes first. Outside metals each face has its own zero, its vacuum level, so a change of binding energy between faces includes that of their potentials, and spectra wouldn't show it as it stands. Members can differ in their site and coverage, and their own records have the known errors."], "members": [{"member": "C6H6", "note": "1s of C in C6H6 (which has no bond to the surface), bonded to H and 2 C; its own record has a doubt; its sort is unchecked against measurements", "r²SCAN": 284.46, "RPBE": 284.4, "PBEsol": 284.43}, {"member": "aniline", "note": "1s of C in aniline, bonded to 2 C and N; its sort is unchecked against measurements", "r²SCAN": 285.81, "RPBE": 285.69, "PBEsol": 285.76}, {"member": "PhSH", "note": "1s of C in PhSH, bonded to 2 C and S; its sort is unchecked against measurements", "r²SCAN": 285.26, "RPBE": 285.16, "PBEsol": 285.24}, {"member": "benzaldehyde", "note": "1s of C in benzaldehyde, bonded to 3 C, and to Cu of the surface; its sort is unchecked against measurements", "r²SCAN": 284.58, "RPBE": 284.54, "PBEsol": 284.65}], "agreement": {"margin": 0.1, "all methods": {"on_each_member's_sign": {"agree": 4, "disagree": 0}, "on_each_pair's_order": {"agree": 6, "disagree": 0}}, "RPBE against r²SCAN": {"on_each_member's_sign": {"agree": 4, "disagree": 0}, "on_each_pair's_order": {"agree": 6, "disagree": 0}, "mean_difference": -0.08, "mean_absolute_difference_as_percent_of_the_mean_size": 0.0, "mean_absolute_difference_in_changes_between_members_as_percent_of_their_mean_size": 5.9}, "PBEsol against r²SCAN": {"on_each_member's_sign": {"agree": 4, "disagree": 0}, "on_each_pair's_order": {"agree": 6, "disagree": 0}, "mean_difference": -0.0075, "mean_absolute_difference_as_percent_of_the_mean_size": 0.0, "mean_absolute_difference_in_changes_between_members_as_percent_of_their_mean_size": 7.8}}}, {"quantity": "shift of the named atom's line from the free molecule's, in eV", "methods_and_checks": ["Plane-wave PAW DFT in VASP 6.6.1, as the difference of total energies with and without a core hole, corrected on a surface for the hole's periodic images. Each functional takes the same structure, which r²SCAN+rVV10 in our DFT code relaxed, mostly from a learned potential's proposal. Each element's binding energies are tied to one measured line, so the functionals' agreement on their size shows little, and it's their changes between members that test them. The runs have a frozen core, and on our test molecules r²SCAN's 2p shifts of Al, Si, P and S were on average 6 to 7% larger than all-electron PySCF's, by up to 0.6 eV, and some metals' were off by as large a share or more. A small shift whose initial- and final-state parts nearly cancel can be off by a larger one. A member with unlike atoms of an element gives the sort that its note names. Unless the quantity names an element, that atom can be of another element from one member to the next, as the one that binds comes first. Outside metals each face has its own zero, its vacuum level, so a change of binding energy between faces includes that of their potentials, and spectra wouldn't show it as it stands. Members can differ in their site and coverage, and their own records have the known errors."], "members": [{"member": "C6H6", "note": "1s of C in C6H6 (which has no bond to the surface), bonded to H and 2 C; counted from free C6H6's C bonded to H and 2 C; its own record has a doubt; its sort is unchecked against measurements", "r²SCAN": -1.0, "RPBE": -1.22, "PBEsol": -1.05}, {"member": "aniline", "note": "1s of N in aniline, bonded to 2 H and C, and to Cu of the surface; counted from free aniline's N bonded to 2 H and C; its sort is unchecked against measurements", "r²SCAN": -0.18, "RPBE": -0.39, "PBEsol": -0.21}, {"member": "PhSH", "note": "2p3/2 of S in PhSH, bonded to H and C, and to Cu of the surface; counted from free PhSH's S bonded to H and C; its sort is unchecked against measurements", "r²SCAN": -0.57, "RPBE": -0.8, "PBEsol": -0.62}, {"member": "benzaldehyde", "note": "1s of O in benzaldehyde, bonded to C, and to Cu of the surface; counted from free benzaldehyde's O bonded to C; its sort is unchecked against measurements", "r²SCAN": -2.26, "RPBE": -2.4, "PBEsol": -2.15}], "agreement": {"margin": 0.1, "all methods": {"on_each_member's_sign": {"agree": 4, "disagree": 0}, "on_each_pair's_order": {"agree": 6, "disagree": 0}}, "RPBE against r²SCAN": {"on_each_member's_sign": {"agree": 4, "disagree": 0}, "on_each_pair's_order": {"agree": 6, "disagree": 0}, "mean_difference": -0.2, "mean_absolute_difference_as_percent_of_the_mean_size": 20.0, "mean_absolute_difference_in_changes_between_members_as_percent_of_their_mean_size": 4.2}, "PBEsol against r²SCAN": {"on_each_member's_sign": {"agree": 4, "disagree": 0}, "on_each_pair's_order": {"agree": 6, "disagree": 0}, "mean_difference": -0.005, "mean_absolute_difference_as_percent_of_the_mean_size": 6.0, "mean_absolute_difference_in_changes_between_members_as_percent_of_their_mean_size": 7.5}}}, {"quantity": "shift from the substrate's own line, of a surface atom that the species has changed, in eV", "methods_and_checks": ["Plane-wave PAW DFT in VASP 6.6.1, as the difference of total energies with and without a core hole, corrected on a surface for the hole's periodic images. Each functional takes the same structure, which r²SCAN+rVV10 in our DFT code relaxed, mostly from a learned potential's proposal. Each element's binding energies are tied to one measured line, so the functionals' agreement on their size shows little, and it's their changes between members that test them. The runs have a frozen core, and on our test molecules r²SCAN's 2p shifts of Al, Si, P and S were on average 6 to 7% larger than all-electron PySCF's, by up to 0.6 eV, and some metals' were off by as large a share or more. A small shift whose initial- and final-state parts nearly cancel can be off by a larger one. A member with unlike atoms of an element gives the sort that its note names. Unless the quantity names an element, that atom can be of another element from one member to the next, as the one that binds comes first. Outside metals each face has its own zero, its vacuum level, so a change of binding energy between faces includes that of their potentials, and spectra wouldn't show it as it stands. Members can differ in their site and coverage, and their own records have the known errors."], "members": [{"member": "aniline", "note": "2p3/2 of surface Cu bonded to 9 Cu, and to N of the species; its sort is unchecked against measurements", "r²SCAN": -0.26, "RPBE": -0.26, "PBEsol": -0.26}, {"member": "PhSH", "note": "2p3/2 of surface Cu bonded to 9 Cu, and to S of the species; its sort is unchecked against measurements", "r²SCAN": -0.02, "RPBE": -0.03, "PBEsol": -0.03}, {"member": "benzaldehyde", "note": "2p3/2 of surface Cu bonded to 9 Cu, and to O of the species; its sort is unchecked against measurements", "r²SCAN": -0.28, "RPBE": -0.29, "PBEsol": -0.27}], "agreement": {"margin": 0.1, "all methods": {"on_each_member's_sign": {"agree": 2, "disagree": 0, "too_close_to_tell": 1}, "on_each_pair's_order": {"agree": 2, "disagree": 0, "too_close_to_tell": 1}}, "RPBE against r²SCAN": {"on_each_member's_sign": {"agree": 2, "disagree": 0, "too_close_to_tell": 1}, "on_each_pair's_order": {"agree": 2, "disagree": 0, "too_close_to_tell": 1}, "mean_difference": -0.00667, "mean_absolute_difference_as_percent_of_the_mean_size": 3.6, "mean_absolute_difference_in_changes_between_members_as_percent_of_their_mean_size": 3.8}, "PBEsol against r²SCAN": {"on_each_member's_sign": {"agree": 2, "disagree": 0, "too_close_to_tell": 1}, "on_each_pair's_order": {"agree": 2, "disagree": 0, "too_close_to_tell": 1}, "mean_difference": 0.0, "mean_absolute_difference_as_percent_of_the_mean_size": 3.6, "mean_absolute_difference_in_changes_between_members_as_percent_of_their_mean_size": 7.7}}}]}